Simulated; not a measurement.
{"formula": "BaBi2Nb2O9", "space_group": "Cmc2_1", "property": "orbital make-up of the electronic states", "method": {"name": "r²SCAN, with Löwdin's projections of the states", "program": "our DFT code", "known_error": "In our tests on 61 crystals, our DFT code and VASP agreed within 0.05 eV on a centre and 1 point on a share nine times in ten, but another choice of orbitals often changes a share by 10 to 60% of itself, and typically moves a centre by 0.1 eV, or by 0.3 for an early metal's d and 0.7 for a metal's p."}, "notes": ["Our DFT code projects the states on free atoms' orbitals, made orthogonal by Löwdin's method, and our own script averages over energy, so counts and shares are approximate.", "A shell's centre is the mean energy of the middle 80% of its filled states, over all its element's atoms, and its marks are the means around their 10% and 90% points. Its count includes its share of the bonds, so a formally empty shell has one too.", "What a shell has below the lowest energy that is counted, as in the 2s bands of N, O and F, is left out, so its count can be short.", "Energies are from the valence-band top, and states are counted down to −12 eV, or −17 for Ba 5p and Bi 6s. A shell may have gaps between its marks, so its centre is a mean and needn't be a level. Weight in a distant band can pull a mark far out, and the centre too.", "The shares of the highest filled and the lowest empty state are means over any states that are degenerate with them. Those within 0.3 eV can differ, since a flatter band nearby can outweigh that state.", "The rest of the states lies in shells that aren't named, such as most elements' outer s, or in no orbital, as between the atoms. Most metals' empty p shells aren't projected on, so their neighbours' counts and shares take in part of that weight.", "The empty d shell of Ba is projected on for the shares, and not for the counts.", "The d shell of Ba is wide enough to take in part of the neighbours' states, so its weight in the filled states can be too high.", "These states are calculated without spin–orbit coupling, which would split Ba 5p and Bi 6p."], "structure": {"cell": {"a": 25.064, "b": 5.643, "c": 5.69}, "sites": [["Ba", "4a", 0, 0.2496, 0], ["Bi", "8b", 0.2008, 0.2566, 0.1121], ["Nb", "8b", 0.0857, 0.2504, 0.5134], ["O", "4a", 0, 0.2464, 0.4849], ["O", "8b", 0.0783, 0.4992, 0.7362], ["O", "8b", 0.0802, 0.0008, 0.2351], ["O", "8b", 0.1596, 0.2608, 0.4707], ["O", "8b", 0.2498, 0.0048, 0.2986]], "relaxed_in": "r²SCAN", "starting_structure": "a calculated one from the Alexandria database"}, "values": {"filled_shells": {"Ba 5p": {"electrons_per_atom": 5.9, "centre_eV": -9.97, "lower_mark_eV": -10.2, "upper_mark_eV": -7.8}, "Bi 6s": {"electrons_per_atom": 1.7, "centre_eV": -7.87, "lower_mark_eV": -9.6, "upper_mark_eV": -0.9}, "Bi 6p": {"electrons_per_atom": 1.3, "centre_eV": -3.09, "lower_mark_eV": -4.6, "upper_mark_eV": -0.9}, "Nb 4d": {"electrons_per_atom": 2.6, "centre_eV": -3.52, "lower_mark_eV": -5.0, "upper_mark_eV": -1.9}, "O 2p": {"electrons_per_atom": 5.0, "centre_eV": -2.14, "lower_mark_eV": -4.4, "upper_mark_eV": -0.5}}, "shares_within_0.3_eV_of_the_valence_band_top_percent": {"O 2p": 89, "Bi 6s": 6, "Bi 6p": 3, "Ba 5d": 1, "the rest": 2}, "shares_within_0.3_eV_of_the_conduction_band_bottom_percent": {"Nb 4d": 84, "O 2p": 13, "Ba 5d": 1, "the rest": 2}, "shares_of_the_highest_filled_state_percent": {"O 2p": 98, "the rest": 2}, "shares_of_the_lowest_empty_state_percent": {"Nb 4d": 84, "O 2p": 12, "Ba 5d": 3, "the rest": 1}}, "ground_state": {"method": "r²SCAN", "program": "our DFT code", "energy_above_hull_meV_per_atom": 0, "magnetic_order": "none"}, "notes_on_the_results": {"notes": ["The highest energy at which Ba 5p holds most of the states is −9.72 eV, with no empty range between that and the next filled states.", "The remaining notes are on the crystal's structure and ground state.", "Without spin–orbit coupling, a wide gap in r²SCAN of an oxide of Bi is typically within about 10% of the measured edge of absorption."]}, "run_times": {"this_property": ["Our DFT code, r²SCAN single point with density of states, 2 runs (28 atoms, 5×5×5 k-mesh, 10×10×10 k-mesh for the density of states): 3.0 to 3.3 min each on 16 vCPUs (AMD EPYC).", "Of these, the runs added for the analysis of the shells (methods run: r²SCAN) used 53 vCPU-minutes.", "Of these, the runs added for the analysis of the band edges (methods run: r²SCAN) used 47 vCPU-minutes.", "A calculation may also rest on runs that weren't added for it."]}}